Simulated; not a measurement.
{"formula": "Cr2NiIr", "space_group": "P4/mmm", "property": "magnetocrystalline anisotropy and orbital moments", "method": {"name": "r²SCAN with spin–orbit coupling, in the projected form, by second variation, summed by tetrahedra, without the spins' canting", "program": "dft", "known_error": "On 20 ferromagnetic metals in our tests, given their measured structures and orders, it had the measured easy direction for 16 and the anisotropy constant within a factor of two for 10, but another order can reverse its sign. r²SCAN has no unique form for spins that can tilt. On 60 random magnets with small cells, in the DFT code but with smearing, older PAW data and coarser k-meshes, the spin–orbit part in its multicollinear form, which we trust less, differed from the projected form's by a median of 21%, and had the other sign for 6."}, "notes": ["In the calculated order, spins are opposed in all of the Cr–Cr pairs at 2.61 Å and in none at 3.68 Å. The real crystal's pattern can be another.", "With so heavy an element, second variation can be a third off a self-consistent result.", "The anisotropy is for 0 K, and includes the dipolar energy. We haven't tested the orbital moments against measurements.", "The remaining notes are on the crystal's structure and ground state.", "r²SCAN can give a metal moments that are too large, or that the real one lacks, and can choose the wrong order.", "r²SCAN's large moments on Cr made several metals' volumes over 5% too large in our tests."], "values": {"anisotropy_constant_MJ_per_m3": -7.77, "anisotropy_energy_meV_per_magnetic_atom": -1.2, "easy_plane_at_right_angles_to": "c", "direction_is_clear_of_the_k_point_error": true, "orbital_moments_μB": {"spins along c": {"Cr": -0.005}, "spins along a": {"Cr": 0.01}}}, "structure": {"cell": {"a": 3.684, "c": 3.705}, "sites": [["Cr", "2e", 0, 0.5, 0.5], ["Ni", "1a", 0, 0, 0], ["Ir", "1c", 0.5, 0.5, 0]], "relaxed_in": "r²SCAN", "starting_structure": "a calculated one from the Alexandria database"}, "ground_state": {"method": "r²SCAN", "program": "dft", "energy_above_hull_meV_per_atom": 0, "magnetic_order": "antiferromagnetic"}, "notes_on_the_results": {"notes": ["Spin–orbit coupling is added to the collinear state by second variation. In r²SCAN the spin moments within atomic spheres are Cr ±2.53 μB.", "The spins lie in the plane at right angles to c. Along c they cost 1.22 meV per magnetic atom more, so K = −7.77 MJ/m³, to within about 0.29 from the k-points and how they are summed.", "In meV per magnetic atom, the energy along a less that along c is made of −1.19 from spin–orbit coupling in second variation with smearing, −0.08 from removing the smearing and +0.05 from the dipolar fields between the atoms (without a sample's shape). Half the change in each element's spin–orbit energy is Cr +0.23, Ni −0.09, Ir −1.29. That splits what two elements cause together equally between them, and would add up to the first part if second order were exact.", "Orbital moments are means over a site's atoms, projected on orthogonalised (Löwdin) atomic orbitals, in second variation, and positive where parallel to the atom's spin.", "The dipolar part is summed over the spin density of the run without spin–orbit coupling. It leaves out each atom's field on itself, taking an atom to be all the points that lie nearest to it.", "In its projected form, r²SCAN sees the spin density only along the direction that is being tested, so a tilt of the spins away from that direction has no exchange field. Symmetry lets the spins cant when they lie along some of these directions. The projected form leaves out the energy of that canting, which can exceed the whole anisotropy, and reverse its sign.", "The finest k-mesh has 18,522 points. The directions' energies are summed on it by tetrahedra, which have no smearing but converge more slowly with the k-mesh. The density, the spin and orbital moments and the elements' shares have a Gaussian smearing of 0.1 eV. The PAW data and the cutoff, of 627 eV, are the defaults of the DFT code."]}, "run_times": {"this_property": ["r²SCAN single point (4 atoms, 686 k-points, spin-polarised): 31 s on 4 vCPUs (Intel Xeon).", "NumPy and SciPy, dipolar sum over the spin density: 3 s on 4 vCPUs (Intel Xeon).", "r²SCAN single point with force-theorem magnetic anisotropy, continued from the converged state, 2 runs (4 atoms, 686 k-points, spin-polarised): 4.3 min (5,488-point k-mesh for the non-self-consistent bands) and 9.2 min (18,522-point k-mesh for the non-self-consistent bands) on 4 vCPUs (Intel Xeon).", "Together these used 56 vCPU-minutes."]}}